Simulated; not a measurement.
{"formula": "Rh5Zn4Al", "space_group": "P4/mmm", "property": "electric field gradients and quadrupole couplings", "method": {"name": "r²SCAN", "program": "dft", "known_error": "In our tests on 74 crystals, 83 quadrupole couplings of various elements lay typically 10% from the measured ones, and within 25% four times in five, though small ones can be far off."}, "notes": ["The gradients are for atoms at rest. Vzz is the tensor's principal value of largest size. A coupling is the size of eQVzz/h, for the isotope's tabulated quadrupole moment Q (Stone, IAEA, INDC(NDS)-0833, 2021). A site's number counts its element's sites in the structure's order."], "caution": "Some of these results are doubtful; see the notes after them.", "structure": {"cell": {"a": 2.979, "c": 14.939}, "sites": [["Rh", "1a", 0, 0, 0], ["Rh", "2g", 0, 0, 0.2006], ["Rh", "2g", 0, 0, 0.4024], ["Zn", "2h", 0.5, 0.5, 0.1002], ["Zn", "2h", 0.5, 0.5, 0.2992], ["Al", "1d", 0.5, 0.5, 0.5]], "relaxed_in": "r²SCAN", "starting_structure": "a calculated one from the Alexandria database"}, "values": {"sites": {"Rh1": {"Vzz_1e21_V_per_m2": -0.08, "asymmetry": 0.0}, "Rh2": {"Vzz_1e21_V_per_m2": 0.52, "asymmetry": 0.0}, "Rh3": {"Vzz_1e21_V_per_m2": null}, "Zn1": {"Vzz_1e21_V_per_m2": 0.05, "asymmetry": 0.0, "isotope": "67Zn", "quadrupole_coupling_size_MHz": 0.134, "highest_NQR_line_MHz": 0.04}, "Zn2": {"Vzz_1e21_V_per_m2": 0.17, "asymmetry": 0.0, "isotope": "67Zn", "quadrupole_coupling_size_MHz": 0.512, "highest_NQR_line_MHz": 0.154}, "Al": {"Vzz_1e21_V_per_m2": -0.07, "asymmetry": 0.0, "Vzz_axis": "along c", "isotope": "27Al", "quadrupole_coupling_size_MHz": 0.246, "highest_NQR_line_MHz": 0.074}}}, "ground_state": {"method": "r²SCAN", "program": "dft", "energy_above_hull_meV_per_atom": 1, "magnetic_order": "none"}, "notes_on_the_results": {"notes": ["In 10²¹ V/m², Vzz comes out as −0.23 (asymmetry 0.00) at Rh3. That isn't given as a value, since it changes much with the k-points.", "At Al, a coarser mesh of k-points changes the gradient by 13%.", "By Löwdin's projections, Al's p orbital along the axis of Vzz holds 0.83 electrons, and the two across it 0.72 each on average. These counts move charge from anions to cations, so they compare only between sites with like neighbours, and to about 0.03 electron. In our tests an imbalance of under 0.2 electron followed the gradient poorly.", "At Rh1, Rh2, Zn1 and Zn2, a coarser mesh of k-points may change the gradient by up to a quarter, or by 0.04 × 10²¹ V/m² where it is small."]}, "run_times": {"this_property": ["r²SCAN single point with electric field gradients (10 atoms, 2,888 k-points): 17 s on 16 vCPUs (AMD EPYC).", "r²SCAN single point with electric field gradients (10 atoms, 1,350 k-points): 40 s on 4 vCPUs (AMD EPYC).", "r²SCAN single point (10 atoms, 676 k-points): 24 s on 4 vCPUs (AMD EPYC).", "Together these used 8.8 vCPU-minutes."]}}